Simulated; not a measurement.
{"formula": "MgCrO4·11H2O", "space_group": "P-1", "property": "orbital make-up of the electronic states", "method": {"name": "r²SCAN+rVV10, with Löwdin's projections of the states", "program": "our DFT code", "known_error": "In our tests on 61 crystals, our DFT code and VASP agreed within 0.05 eV on a centre and 1 point on a share nine times in ten, but another choice of orbitals often changes a share by 10 to 60% of itself, and typically moves a centre by 0.1 eV, or by 0.3 for an early metal's d and 0.7 for a metal's p."}, "notes": ["Our DFT code projects the states on free atoms' orbitals, made orthogonal by Löwdin's method, and our own script averages over energy, so counts and shares are approximate.", "A shell's centre is the mean energy of the middle 80% of its filled states, over all its element's atoms, and its marks are the means around their 10% and 90% points. Its count includes its share of the bonds, so a formally empty shell has one too.", "What a shell has below the lowest energy that is counted, as in the 2s bands of N, O and F, is left out, so its count can be short.", "Energies are from the valence-band top, and states are counted down to −12 eV. A shell may have gaps between its marks, so its centre is a mean and needn't be a level. Weight in a distant band can pull a mark far out, and the centre too.", "The shares of the highest filled and the lowest empty state are means over any states that are degenerate with them. Those within 0.3 eV can differ, since a flatter band nearby can outweigh that state.", "The rest of the states lies in shells that aren't named, such as most elements' outer s, or in no orbital, as between the atoms. Most metals' empty p shells aren't projected on, so their neighbours' counts and shares take in part of that weight.", "The remaining notes are on the crystal's structure and ground state.", "In a chromate or an alkali metal's vanadate, the gap in r²SCAN+rVV10 can be too wide, as four were by 15 to 23% in our tests."], "structure": {"cell": {"a": 6.684, "b": 6.772, "c": 17.259, "alpha": 89.45, "beta": 89.57, "gamma": 63.06}, "sites": [["Mg", "1a", 0, 0, 0], ["Mg", "1b", 0, 0, 0.5], ["Cr", "2i", 0.4106, 0.3263, 0.2039], ["O", "2i", 0.0096, 0.0782, 0.7559], ["O", "2i", 0.0186, 0.267, 0.9501], ["O", "2i", 0.0444, 0.1087, 0.1067], ["O", "2i", 0.1401, 0.8967, 0.3924], ["O", "2i", 0.1559, 0.5561, 0.6828], ["O", "2i", 0.2176, 0.1307, 0.5137], ["O", "2i", 0.2114, 0.4697, 0.267], ["O", "2i", 0.2369, 0.701, 0.5466], ["O", "2i", 0.3042, 0.3445, 0.1177], ["O", "2i", 0.3298, 0.3963, 0.4226], ["O", "2i", 0.3443, 0.8214, 0.994], ["O", "2i", 0.3923, 0.2452, 0.8811], ["O", "2i", 0.404, 0.5804, 0.7987], ["O", "2i", 0.4469, 0.1479, 0.6375], ["O", "2i", 0.4632, 0.937, 0.7696], ["H", "2i", 0.0154, 0.5615, 0.7031], ["H", "2i", 0.0411, 0.0428, 0.157], ["H", "2i", 0.0623, 0.7595, 0.2437], ["H", "2i", 0.0673, 0.9251, 0.3416], ["H", "2i", 0.1081, 0.597, 0.0671], ["H", "2i", 0.1256, 0.1961, 0.1115], ["H", "2i", 0.1527, 0.2659, 0.926], ["H", "2i", 0.1709, 0.031, 0.7614], ["H", "2i", 0.1885, 0.6557, 0.5948], ["H", "2i", 0.2551, 0.2156, 0.4751], ["H", "2i", 0.2596, 0.5326, 0.4525], ["H", "2i", 0.2313, 0.5857, 0.7267], ["H", "2i", 0.2855, 0.438, 0.3685], ["H", "2i", 0.3063, 0.1224, 0.56], ["H", "2i", 0.2929, 0.879, 0.3825], ["H", "2i", 0.341, 0.2977, 0.6555], ["H", "2i", 0.3892, 0.3753, 0.8544], ["H", "2i", 0.3904, 0.6787, 0.5575], ["H", "2i", 0.4337, 0.8088, 0.0405], ["H", "2i", 0.4338, 0.1307, 0.8414], ["H", "2i", 0.4516, 0.7585, 0.9521], ["H", "2i", 0.4654, 0.0521, 0.6829]], "relaxed_in": "r²SCAN+rVV10", "starting_structure": "a measured one from the Crystallography Open Database"}, "values": {"filled_shells": {"Cr 3d": {"electrons_per_atom": 3.9, "centre_eV": -3.13, "lower_mark_eV": -4.1, "upper_mark_eV": -2.5}, "O 2p": {"electrons_per_atom": 5.0, "centre_eV": -2.64, "lower_mark_eV": -6.5, "upper_mark_eV": -0.3}, "H 1s": {"electrons_per_atom": 0.4, "centre_eV": -6.13, "lower_mark_eV": -6.8, "upper_mark_eV": -3.5}}, "shares_within_0.3_eV_of_the_valence_band_top_percent": {"O 2p": 99, "the rest": 1}, "shares_within_0.3_eV_of_the_conduction_band_bottom_percent": {"Cr 3d": 53, "O 2p": 39, "H 1s": 3, "the rest": 5}, "shares_of_the_highest_filled_state_percent": {"O 2p": 99, "the rest": 1}, "shares_of_the_lowest_empty_state_percent": {"Cr 3d": 54, "O 2p": 37, "H 1s": 4, "the rest": 5}}, "ground_state": {"method": "r²SCAN+rVV10", "program": "our DFT code", "energy_above_hull_meV_per_atom": 3, "magnetic_order": "none"}, "run_times": {"this_property": ["Our DFT code, r²SCAN+rVV10 single point with density of states (78 atoms, 60 k-points, 360-point k-mesh for the density of states): 8.4 min on 16 vCPUs (Intel Xeon)."]}}